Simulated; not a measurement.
{"what": "Modifying a surface, as before an etch: OH replaced by F, on a rearranged form of amorphous InGaZnO₄ with OH", "coverage": "6 exchanges in the cell, which is 5.2 per nm²", "series": "The coverage changes, through 1, 2, 4, 6 and 8 in the cell.", "method": "Plane-wave PAW DFT in our DFT code, with a smooth cutoff centred on 570 eV, a Γ-centred 2×2 mesh, a dipole correction, and Gaussian smearing of 0.02 eV, extrapolated to zero. Slabs and gases were relaxed in r²SCAN+rVV10. RPBE, rev-vdW-DF2 and HSE06 are single points on the r²SCAN+rVV10 structures and lattice, and of those only rev-vdW-DF2 has dispersion. The cell keeps the untreated lattice, so a modified layer can be strained. Energies have no zero-point, thermal or spin–orbit terms, and none is a barrier. Each slab's energy had a search for lower electronic states, spin-polarised ones included (a lighter one in HSE06). Each gas is the lowest of a few shapes, in each functional's own lowest spin, which needn't be the measured ground state.", "starting_surface": "Ga₁₂In₁₂Zn₁₂H₁₄O₅₅, over 116.4 Å². The slab was cut from a glass that the learned potential PET-MAD-S 1.6 quenched from the melt, and that r²SCAN+rVV10 relaxed to zero stress. Its lower part is held, and carries three split water molecules. That potential placed the water, and annealed the slab, and r²SCAN+rVV10 then chose among several forms. This is one patch of 1.2 nm² of one glass, whose sites differ from each other and from other patches'. All that, and any count in its name, describes the surface as it was first made. A further search with nothing added, on learned potentials and then in DFT, found a rearranged form, which is the start here. Its energy against the first, in eV a cell, is -0.44 in r²SCAN+rVV10, -0.20 in RPBE and -0.43 in rev-vdW-DF2. Back bonds broken: 3 Ga–O, 2 In–O and 1 Zn–O. New ones: 2 In–O, 1 Ga–O and 1 Zn–O. A real surface needn't have this form.", "search": "Basin hopping with short anneals, on the learned potentials PET-MAD-XS and PET-MAD-S (1.6), which have no spin, tried 6,909 structures, with the added atoms on the surface, in its bonds and beneath it. The lowest from a search that began on the surface as it was first made was a start and a candidate too. The lowest structures with other added elements were also tried here, first on a learned potential. The surface's own atoms could move, but none was added or lost beyond the exchange, which fixes only the net composition. A structure didn't count if a molecule had come off (but for a hydride that hydrogen bonds hold), if two like added atoms had bonded, if one lay among the held atoms, or if it stood over 6 Å above the starting top. DFT calculated 17 of them and relaxed 12, with PET-MAD-S choosing the optimiser's steps. The lowest in this cell needn't be the real surface's form, nor one that it can reach.", "known_errors": "This surface's values haven't been checked against measurements. On elemental metals, r²SCAN+rVV10 overbound 14 measured adatoms by a mean 12% of their bonds (0.41 eV), and RPBE erred by 5%. Against nine measured enthalpies of reactions among main-group gases, the bare electronic energies were off by a mean 2% (0.16 eV) in r²SCAN+rVV10, 8% in RPBE, 5% in rev-vdW-DF2 and 2% in HSE06. Against four of tungsten's fluorides, which also lack spin–orbit coupling, r²SCAN+rVV10 overbound by a mean 7% (0.9 eV). Removal energies haven't been checked against measurements, and aren't etch rates. They can jump by several eV between coverages, with how well the hole heals. Of about 1,600 whose remaining atoms another calculation also reached, a fifth were over 10% lower with the rest in its lowest known form. RPBE's removal energies can be far below the others'. In one test each on Si, TiN and HfO₂, relaxing the slabs in RPBE at its own volume raised them by 1, 5 and 19% (up to 0.65 eV), which closed under a fifth of that difference. A second search, twice as hard and from another seed, ended over 0.05 eV a cell above or below the first in 3 of 78 plain overlayers, and in 33 of 76 rebuilt layers. Those 33 differed by a median 3% of the mean reaction energy (0.04 eV), and four by over 10%. On the same structures and one k-point, VASP differed from our DFT code by a mean 0.7% in both 173 reaction energies (0.01 eV) and 100 removal energies (0.03 eV).", "lowest_structure_in_r²SCAN+rVV10": "The added atoms lie on the surface, and break none of its back bonds.", "reaction_energies_eV (negative is downhill)": [{"reaction": "OH(surface) + HF(g) → F(surface) + H₂O(g)", "mean_from_the_starting_surface": {"r²SCAN+rVV10": -0.19, "RPBE": -0.27, "rev-vdW-DF2": -0.15, "HSE06": -0.22}, "methods_on_its_sign": "they agree", "mean_from_4_to_6_in_the_cell": {"r²SCAN+rVV10": -0.1, "RPBE": -0.13, "rev-vdW-DF2": -0.02, "HSE06": -0.1}}, {"reaction": "OH(surface) + 1/2 F₂(g) → F(surface) + 1/2 O₂(g) + 1/2 H₂(g)", "mean_from_the_starting_surface": {"r²SCAN+rVV10": -0.52, "RPBE": -0.61, "rev-vdW-DF2": -0.44, "HSE06": -0.51}, "methods_on_its_sign": "they agree"}], "taking_off_an_atom": {"about": "The energy to take one atom of the surface into the gas, alone or with ligands from within 5 Å. PET-MAD-S ranked up to 12 unlike atoms that have enough within that reach, mostly with only their own and the nearest others, and DFT relaxed what the easiest of those left behind. That had no further search, so each value is an upper bound on its reaction's energy in this cell. A lone atom was taken from a modified site. Bonds and moves are net changes, since a like atom can drop into the hole. Only these products were tried.", "from_this_surface": [{"leaves_as": "InF₃(g)", "its_unpaired_electrons_in_r²SCAN+rVV10": 0, "energy_eV": {"r²SCAN+rVV10": 5.35, "RPBE": 3.28, "rev-vdW-DF2": 4.49, "HSE06": 4.41}, "methods_on_the_sign": "they agree", "bonds_cut": {"In–O": 3, "Ga–F": 2, "Zn–F": 1}, "its_ligands": "It had 3 of its 3 ligands already.", "atoms_tried": 1, "largest_move_of_the_rest_Å": 0.69}, {"leaves_as": "GaF₃(g)", "its_unpaired_electrons_in_r²SCAN+rVV10": 0, "energy_eV": {"r²SCAN+rVV10": 6.11, "RPBE": 3.64, "rev-vdW-DF2": 5.04, "HSE06": 5.04}, "methods_on_the_sign": "they agree", "bonds_cut": {"Ga–O": 3, "In–F": 3, "Ga–F": 1, "Zn–F": 1}, "its_ligands": "It had 1 of its 3 ligands, and took 2 from other atoms.", "atoms_tried": 5, "largest_move_of_the_rest_Å": 1.57, "with_the_rest_in_its_lowest_known_form": {"about": "Another calculation reached a lower structure of the remaining atoms, by taking GaF₃ off the surface with OH replaced by F (6 in the cell), in another structure of that surface. Getting there from this one may take several hops, which weren't calculated.", "energy_eV": {"r²SCAN+rVV10": 4.64, "RPBE": 2.89, "rev-vdW-DF2": 3.93, "HSE06": 3.77}}}, {"leaves_as": "ZnF₂(g)", "its_unpaired_electrons_in_r²SCAN+rVV10": 0, "energy_eV": {"r²SCAN+rVV10": 4.74, "RPBE": 2.94, "rev-vdW-DF2": 3.91, "HSE06": 4.11}, "methods_on_the_sign": "they agree", "bonds_cut": {"Zn–O": 2, "Zn–F": 1, "Ga–F": 1}, "net_bonds_gained_by_the_rest": {"Ga–O": 3}, "its_ligands": "It had 2 of its 2 ligands already.", "atoms_tried": 4, "largest_move_of_the_rest_Å": 0.85, "with_the_rest_in_its_lowest_known_form": {"about": "Another calculation reached a lower structure of the remaining atoms, by taking ZnF₂ off the surface with OH replaced by F (6 in the cell), in another structure of that surface. Getting there from this one may take several hops, which weren't calculated.", "energy_eV": {"r²SCAN+rVV10": 4.3, "RPBE": 2.06, "rev-vdW-DF2": 3.43, "HSE06": 3.19}}}]}, "the_modified_layer": {"about": "All in r²SCAN+rVV10, as means over each group. For the surface's own atoms, two numbers are the values before and after the modification. Bonds are judged by distance. A back bond joins two of the starting surface's atoms, other than H and terminal groups, and counts as broken once it's 25% longer or another atom has gone into it. ICOHP (more negative for a stronger covalent bond, and not a bond energy) and the bond order ICOBI come from our DFT code's own, still provisional projection, and compare only between bonds of the same elements. Bader's charges are left out where their basins are in doubt. Löwdin's depend on the projection, and show only trends.", "added_atoms": [{"atoms": "2 F, bonded to 1 Ga and 1 In", "height_over_those_Å": 1.12, "Bader_charge_e": -0.75, "Löwdin_charge_e": -0.46, "F–In": {"length_Å": 2.148, "ICOHP_eV": -3.19, "ICOBI": 0.32}, "F–Ga": {"length_Å": 1.891, "ICOHP_eV": -4.87, "ICOBI": 0.44}}, {"atoms": "1 F, bonded to 1 Ga", "height_over_those_Å": 1.19, "Bader_charge_e": -0.75, "Löwdin_charge_e": -0.52, "F–Ga": {"length_Å": 1.761, "ICOHP_eV": -6.96, "ICOBI": 0.66}}, {"atoms": "1 F, bonded to 2 Zn", "height_over_those_Å": 1.25, "Bader_charge_e": -0.75, "Löwdin_charge_e": -0.71, "F–Zn": {"length_Å": 1.938, "ICOHP_eV": -1.66, "ICOBI": 0.19}}, {"atoms": "1 F, bonded to 1 Ga and 1 Zn", "height_over_those_Å": 0.51, "Bader_charge_e": -0.77, "Löwdin_charge_e": -0.54, "F–Zn": {"length_Å": 2.092, "ICOHP_eV": -0.97, "ICOBI": 0.1}, "F–Ga": {"length_Å": 1.828, "ICOHP_eV": -5.84, "ICOBI": 0.5}}, {"atoms": "1 F, bonded to 1 In and 1 Zn", "height_over_those_Å": 1.16, "Bader_charge_e": -0.75, "Löwdin_charge_e": -0.58, "F–In": {"length_Å": 2.054, "ICOHP_eV": -4.48, "ICOBI": 0.45}, "F–Zn": {"length_Å": 2.114, "ICOHP_eV": -0.99, "ICOBI": 0.12}}], "lowest_and_highest_added_atom_over_the_starting_top_Å": [-1.75, -0.68], "mean_distance_to_the_nearest_like_added_atom_Å": {"F": 3.25}, "the_surface's_atoms": [{"atoms": "4 Ga, bonded to 1 F of the added atoms", "rise_Å": -0.01, "Bader_charge_e": [1.96, 2.0], "change_of_Löwdin_charge_e": 0.07, "back_bonds_an_atom": {"before": 4.0, "kept": 3.2, "lost_in_the_exchange": 0.8}, "kept_back_bonds": {"to": "O", "length_Å": [1.887, 1.879], "ICOHP_eV": [-5.75, -5.81], "ICOBI": [0.608, 0.614]}}, {"atoms": "1 In, bonded to 3 F of the added atoms", "rise_Å": 0.01, "Bader_charge_e": [1.98, 2.07], "change_of_Löwdin_charge_e": 0.15, "back_bonds_an_atom": {"before": 6.0, "kept": 3.0, "lost_in_the_exchange": 3.0}, "kept_back_bonds": {"to": "O", "length_Å": [2.211, 2.191], "ICOHP_eV": [-3.19, -3.27], "ICOBI": [0.382, 0.394]}}, {"atoms": "2 Zn, bonded to 1 F of the added atoms", "rise_Å": -0.02, "Bader_charge_e": [1.34, 1.37], "change_of_Löwdin_charge_e": 0.02, "back_bonds_an_atom": {"before": 4.5, "kept": 3.5, "lost_in_the_exchange": 1.0}, "kept_back_bonds": {"to": "O", "length_Å": [2.017, 2.003], "ICOHP_eV": [-1.56, -1.61], "ICOBI": [0.199, 0.209]}}, {"atoms": "1 Zn, bonded to 2 F of the added atoms", "rise_Å": -0.14, "Bader_charge_e": [1.34, 1.4], "change_of_Löwdin_charge_e": 0.04, "back_bonds_an_atom": {"before": 4.0, "kept": 2.0, "lost_in_the_exchange": 2.0}, "kept_back_bonds": {"to": "O", "length_Å": [1.974, 1.963], "ICOHP_eV": [-1.69, -1.71], "ICOBI": [0.219, 0.226]}}], "broken_back_bonds_in_the_cell": 0}, "levels_eV": {"about": "The edges are the highest filled and lowest empty levels on the mesh, from the vacuum over the top face. The whole slab's are often states of its untreated back, so the upper half's take only levels with a third or more of their weight above about the starting slab's middle, and can jump by 1 eV or more as a level crosses that share. They are a thin slab's, which may be surface states, and aren't the bulk's ionisation energy or electron affinity.", "edges": {"r²SCAN+rVV10": {"before": {"whole_slab": [-6.23, -4.21], "upper_half": [-6.33, -4.21]}, "after": {"whole_slab": [-7.6, -5.62], "upper_half": [-7.98, -5.62]}}, "HSE06": {"before": {"whole_slab": [-6.98, -3.91], "upper_half": [-7.24, -3.91]}, "after": {"whole_slab": [-8.37, -5.34], "upper_half": [-8.83, -5.34]}}}, "rise_of_the_vacuum_level_over_the_held_atoms'_potential": {"r²SCAN+rVV10": 1.41, "RPBE": 1.36, "rev-vdW-DF2": 1.39, "HSE06": 1.44}}, "other_structures": {"others_that_r²SCAN+rVV10_relaxed_to_within_0.01_to_0.2_eV_a_cell": 8, "some_with_other_sites_or_bonds (which needn't be the next lowest)": [{"r²SCAN+rVV10_energy_above_this_one_eV_a_cell": 0.03, "added_atoms": "1 F bonded to 1 Ga; 1 F bonded to 1 Ga and 1 In; 1 F bonded to 1 Ga and 1 In, with at least one of those over 0.6 Å above it; 1 F bonded to 1 Ga and 1 Zn; 1 F bonded to 1 In and 1 Zn; 1 F bonded to 2 Zn. Broken bonds of the surface's own: 0."}]}, "structure": {"about": "Relaxed in r²SCAN+rVV10, in Cartesian Å, and without its 61 deepest atoms.", "cell": [[10.829, 0.0, 0.0], [0.318, 10.751, 0.0], [0.0, 0.0, 32.0]], "added": ["F 10.10 9.93 13.28", "F 0.87 3.92 12.91", "F 5.94 9.80 12.64", "F 2.45 0.70 12.62", "F 3.75 3.67 12.21", "F 8.92 2.34 12.21"], "others": ["O 10.29 6.44 12.78", "O 7.30 4.99 12.71", "H 3.44 8.88 12.55", "Ga 8.49 6.23 12.27", "Zn 10.28 8.27 12.26", "Zn 9.57 0.39 11.80", "In 1.98 2.50 11.76", "O 2.97 8.68 11.73", "O 8.31 7.96 11.71", "Ga 0.26 5.18 11.60", "Ga 7.87 3.70 11.59", "Ga 7.16 9.36 11.45", "H 1.98 7.14 11.36", "Zn 1.86 10.23 11.15", "O 0.41 1.20 11.13", "O 1.55 6.38 10.91", "O 9.27 4.98 10.89", "O 6.44 2.77 10.87", "O 8.23 10.74 10.84", "O 10.93 9.30 10.78", "Ga 4.71 3.31 10.65", "O 1.08 3.92 10.33", "O 3.52 1.97 10.25", "Zn 4.17 8.65 10.21", "O 6.09 8.57 10.13", "O 4.37 4.66 9.51", "In 7.32 1.40 9.41", "In 10.67 2.19 9.41", "O 2.87 10.22 9.38", "O 8.78 3.01 9.33", "O 7.21 5.70 9.24", "In 2.43 5.45 9.24"]}, "run_times": ["r²SCAN+rVV10 relaxation of the starting surface in our DFT code, with other functionals' single points, 2 runs (105 atoms): 732 to 1,729 s each on 16 vCPUs (AMD EPYC, Intel Xeon).", "r²SCAN+rVV10 relaxations of a gas in our DFT code, with other functionals' single points, 8 runs (2 to 4 atoms): 29 to 1,851 s each on 8 vCPUs (AMD EPYC, Intel Xeon).", "r²SCAN+rVV10 relaxations with the treatment undone, in our DFT code (105 atoms): 825 s on 16 vCPUs (AMD EPYC).", "HSE06 single points in our DFT code, from r²SCAN+rVV10's states, 2 runs (96 to 105 atoms): 1,409 to 2,848 s each on 32 vCPUs (AMD EPYC 9755, Intel Xeon).", "basin hopping on the learned potentials PET-MAD-XS and PET-MAD-S (1.6), 2 runs (99 atoms): 1,815 to 2,202 s each on 16 vCPUs (AMD EPYC).", "r²SCAN+rVV10 relaxations of a coverage's candidates in our DFT code, with other functionals' single points (99 atoms): 3,691 s on 16 vCPUs (Intel Xeon 6975P-C).", "relaxations with a learned potential, and not DFT (99 atoms): 2 s on one shared H100.", "r²SCAN+rVV10 relaxations of the surfaces that products leave behind, in our DFT code, with other functionals' single points (96 atoms): 3,393 s on 16 vCPUs (Intel Xeon)."]}